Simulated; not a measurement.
{"formula": "Ni6RuPt5", "space_group": "Immm", "property": "magnetic ground state among collinear orders", "method": {"name": "r²SCAN", "program": "dft", "known_error": "On metals of V to Ni other than oxides and halides in our tests, it told rightly whether a magnet has a net moment or is an antiferromagnet in 82 of 96, made strong magnets' net moments 14% too large on average, and gave moments to 13 of 22 that have no magnetic order. Its competing phases and elements may have used any of our builds. Put on one zero, their energies agreed within 0.13 meV per atom in nine of ten, but about one magnetic run in fifty ended in another state."}, "notes": ["The moments are spins alone, and a site's is that within a sphere whose radius is about 0.4 of its atom's shortest bond.", "A label such as Ni1 counts that element's sites, in the structure's order.", "The values with spin–orbit coupling rest on a further run, with no atom moved and the spins started along c. All the others leave it out.", "Moments that are too large can reverse the polarisation's sign, as they do in iron.", "In our tests r²SCAN made most magnetic metals' net moments too large, a few by over half. A weak moment can be several times too large, and even a large one may not be real.", "The magnetic orders were compared without spin–orbit coupling, which is strong on Ru, and can change which is lowest."], "caution": "Some of these results are doubtful; see the notes after them.", "values": {"magnetic_order": "ferromagnetic", "kind_of_order_is_decided_in_this_method": true, "net_moment_μB_per_formula_unit": 8.88, "magnetisation_T": 0.66, "site_moments_μB": {"Ni1": 0.98, "Ni2": 0.96, "Ru": 1.61, "Pt1": 0.37, "Pt2": 0.38, "Pt3": 0.38}, "spin_polarisation_at_fermi_level_percent": -61, "with_spin_orbit": {"sizes_of_spin_moments_μB": {"Ni": 0.91, "Ru": 1.58, "Pt": 0.36}, "net_spin_moment_μB_per_formula_unit": 8.47}, "without_it_on_the_same_k_points": {"sizes_of_spin_moments_μB": {"Ni": 0.94, "Ru": 1.59, "Pt": 0.37}, "net_spin_moment_μB_per_formula_unit": 8.65}, "list_of_orders": [{"order": "parallel spins", "energy_meV_per_magnetic_atom": 0}, {"order": "spins opposed in none of the Ni1–Ru pairs at 2.60 Å, none of the Ni2–Ru pairs at 2.61 Å and half of the Ni2–Ni2 pairs at 2.70 Å", "energy_meV_per_magnetic_atom": 15.9}, {"order": "spins opposed in half of the Ni1–Ru pairs at 2.60 Å, half of the Ni2–Ru pairs at 2.61 Å and all of the Ni2–Ni2 pairs at 2.70 Å (0.5 μB on Ru)", "energy_meV_per_magnetic_atom": 33}]}, "structure": {"cell": {"a": 3.809, "b": 7.183, "c": 11.433}, "sites": [["Ni", "4g", 0, 0.2466, 0], ["Ni", "8l", 0, 0.2516, 0.3339], ["Ru", "2b", 0, 0.5, 0.5], ["Pt", "2c", 0.5, 0.5, 0], ["Pt", "4i", 0, 0, 0.1639], ["Pt", "4j", 0.5, 0, 0.3344]], "relaxed_in": "r²SCAN", "starting_structure": "a calculated one from the Alexandria database"}, "ground_state": {"method": "r²SCAN", "program": "dft", "energy_above_hull_meV_per_atom": 43}, "notes_on_the_results": {"notes": ["By their coarse meshes of k-points, the list's energies can be several meV off.", "The polarisation is averaged over about 0.1 eV, and is negative since it favours the minority spin.", "This is the lowest state found from 17 collinear starts. The list's distances and energies, per Ni or Ru atom, are from rougher runs with fewer k-points, on the structure relaxed from parallel spins. With the two compared states relaxed and with the full k-points, the best other state of short period (spins opposed in half of the Ni1–Ru pairs at 2.60 Å, half of Ni2–Ru at 2.61 Å and all of Ni2–Ni2 at 2.70 Å) lies 28 meV per Ni or Ru atom higher. An order that turns over less often, as with two layers up and two down, or unevenly, as with one spin in four, lies closer to parallel spins, at +15.6 meV per Ni or Ru atom with the full k-points, but isn't counted as the best other state. The list leaves out further states, from +36 up."]}}